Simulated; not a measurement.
{"formula": "Y2MoO3(SeO3)3", "space_group": "P-1", "property": "point defect", "of": {"defect": "interstitial H"}, "method": {"name": "HSE06 supercell at one k-point, with the atoms held where r²SCAN left them after a search in PBEsol, and corrected for its size", "program": "VASP 6.6.1, with our DFT code for the band gap and the permittivities, and pydefect 0.10.1 for the correction"}, "notes": ["Charges from +1 to −3 were calculated, in a supercell of 108 atoms whose images lie 9.9 Å apart. There, at one mean-value k-point, away from Γ, VASP relaxed 16 defect structures with PBEsol, and then, with r²SCAN, the best at each charge that the defect held. A relaxation stops, often at its first step in the second functional, once it is predicted to gain under 4 meV more in the first or 8 meV in the second, and that gain is counted. One that runs out of steps may have up to 50 meV left. The size correction (after Kumagai and Oba) uses a static permittivity of 9.2 to 13.0 by axis.", "Only its likeliest places were calculated, so a lower one may have been missed.", "The remaining notes are on the crystal's structure and ground state.", "In a wide-gap oxide of Ti, V, Nb, Ta, Mo or W, the gap in r²SCAN is typically 0 to 15% below the measured edge of absorption, by our tests."], "caution": "Some of these results are doubtful; see the notes after them.", "values": {"stable_charges": null, "transition_levels": null}, "structure": {"cell": {"a": 6.513, "b": 7.086, "c": 10.783, "alpha": 84.84, "beta": 73.19, "gamma": 86.46}, "sites": [["Y", "2i", 0.2027, 0.1825, 0.1686], ["Y", "2i", 0.2676, 0.3608, 0.4909], ["Mo", "2i", 0.2782, 0.1077, 0.7946], ["Se", "2i", 0.2026, 0.6604, 0.2167], ["Se", "2i", 0.2123, 0.8599, 0.5064], ["Se", "2i", 0.3424, 0.6368, 0.8578], ["O", "2i", 0.0402, 0.1916, 0.393], ["O", "2i", 0.0593, 0.8723, 0.1959], ["O", "2i", 0.0816, 0.6001, 0.3816], ["O", "2i", 0.1, 0.4996, 0.149], ["O", "2i", 0.1775, 0.8287, 0.8208], ["O", "2i", 0.2133, 0.1665, 0.9549], ["O", "2i", 0.2817, 0.0381, 0.5831], ["O", "2i", 0.3062, 0.3255, 0.7011], ["O", "2i", 0.3585, 0.662, 0.5403], ["O", "2i", 0.4269, 0.3453, 0.2706], ["O", "2i", 0.4499, 0.7282, 0.9617], ["O", "2i", 0.4533, 0.9752, 0.2323]], "relaxed_in": "r²SCAN", "starting_structure": "a measured one from the Crystallography Open Database"}, "ground_state": {"method": "r²SCAN", "program": "our DFT code", "energy_above_hull_meV_per_atom": 0, "magnetic_order": "none"}, "notes_on_the_results": {"notes": ["VASP then ran HSE06 on four of the defect's structures and on the perfect cell, with the atoms held. Those are the states that were stable in r²SCAN or might become so, and the hybrid hasn't tested any other charge. The valence-band top is the perfect cell's highest level, moved by r²SCAN's step from its k-point to the true top, and the gap of 4.2 eV is HSE06's by our DFT code.", "Its levels in HSE06 aren't settled, since not every run finished soundly.", "Counting from the valence-band top, the study from r²SCAN's energies, in the same gap, has (+1/0) at 2.82 eV; (0/−1) at 3.42 eV.", "These further numbers aren't settled. By HSE06's own states, at +1, 0 and −1, (+1/0) lies 1.54 eV below the conduction-band bottom, and (0/−1) lies 0.46 eV below the conduction-band bottom."], "on_the_method": {"known_error": "This sort of defect wasn't checked systematically, but donors' levels deeper than 0.1 eV were 0.3 eV from measured ones on average, and anion vacancies' 0.5 eV."}}, "run_times": {"this_property": ["Our DFT code, r²SCAN single point (36 atoms, 24 k-points): 10 s on 16 vCPUs (AMD EPYC).", "Our DFT code, HSE06 single point with band energies (36 atoms, 12 k-points, bands at 3 k-points): 4.8 min on 16 vCPUs (AMD EPYC).", "Our DFT code, r²SCAN single point with band energies (36 atoms, 48 k-points, bands at 4 k-points): 17 s on 16 vCPUs (AMD EPYC).", "Our DFT code, r²SCAN DFPT Γ-point phonons, permittivity and Born charges with their ground state (36 atoms, 24 k-points, further k-points of its own for the field's response): 2.1 min on 16 vCPUs (AMD EPYC).", "pydefect, finite-size charge corrections, 19 runs: 2 to 4 s each on 4 vCPUs, summing to 53 s.", "Its runs, timed or not, include those on the perfect crystal, and the semilocal search for the defect's structures."]}}